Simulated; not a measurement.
{"formula": "Ba2VO3F", "space_group": "Pmmn", "property": "refractive index and optical absorption", "method": {"name": "r²SCAN+U by independent particles, moved to HSE06's gap, without excitons, local fields, phonons or spin–orbit coupling", "program": "dft", "known_error": "We have no test on magnets, and in our tests on 54 other crystals with direct gaps over 1.2 eV, it missed the refractive index measured below the gap by 3% on average."}, "notes": ["The onsets share the error of HSE06's gap. In our tests on seven magnetic oxides of Ti or V, HSE06's gap was 0.9 to 2.2 eV wider than the measured one.", "The remaining notes are on the crystal's structure and ground state.", "In our tests on oxides, the gap in r²SCAN with a U missed measured ones by 0.5 eV on average, and was about as often too wide as too narrow.", "r²SCAN+U can choose the wrong magnetic order, or give one to a crystal that really has none.", "With a U, an order of the d orbitals can distort a crystal far more than it really does."], "caution": "Some of these results are doubtful; see the notes after them.", "values": {"refractive_index_at_long_wavelengths": 1.93, "electronic_permittivity": 3.72, "refractive_index_at_589_nm": 1.97, "refractive_index_at_589_nm_by_polarisation": {"along a": 1.99, "along b": 1.94, "along c": 1.99}, "birefringence_at_long_wavelengths": 0.049, "birefringence_at_589_nm": 0.05, "abbe_number": 29, "onset_of_direct_absorption_at_1_per_μm_eV": 2.9, "onset_above_band_gap_eV": 0.27, "onset_of_direct_absorption_at_10_per_μm_eV": 5.13, "direct_absorption_at_589_nm_per_μm": 0, "efficiency_of_an_ideal_solar_cell_0.5_μm_thick_by_direct_absorption_percent": 2.5}, "structure": {"origin_choice": 2, "cell": {"a": 3.929, "b": 4.168, "c": 13.576}, "sites": [["Ba", "2a", 0.25, 0.25, 0.1064], ["Ba", "2a", 0.25, 0.25, 0.3774], ["V", "2a", 0.25, 0.25, 0.7672], ["O", "2a", 0.25, 0.25, 0.9054], ["O", "2b", 0.25, 0.75, 0.2565], ["O", "2b", 0.25, 0.75, 0.752], ["F", "2a", 0.25, 0.25, 0.5826]], "relaxed_in": "r²SCAN+U (U = 1 eV on V)", "starting_structure": "a calculated one from the Open Quantum Materials Database"}, "ground_state": {"method": "r²SCAN+U", "program": "dft", "energy_above_hull_meV_per_atom": 5, "magnetic_order": "antiferromagnetic"}, "notes_on_the_results": {"notes": ["Every transition is moved up by 1.40 eV, which makes the least direct gap 2.77 eV, as in HSE06. The band gap in HSE06 is 2.63 eV, and without phonons nothing is absorbed between the two.", "The transition across r²SCAN+U's least direct gap is forbidden or nearly so: its Kane energy 2|p|²/m is under 0.01 eV. No transition at that point up to 3.0 eV higher has a mean Kane energy of 1 eV.", "Some polarisation reaches 1 per μm at 2.87 eV, but from 2.97 to 3.61 eV none does, and only at 3.73 eV do they all. By axis, it is first reached at 3.73 eV along a, 2.88 eV along b and 2.87 eV along c. In between, the strongest absorption falls back to 0.03 per μm, at 3.39 eV.", "Up to 10 eV, the mean ε₂, smoothed by 0.1 eV, has peaks of 0.35 at 4.4 eV, 1.7 at 5.4 eV, 4.1 at 8.7 eV and 4.1 at 9.5 eV.", "Sunlight (AM1.5G) offers 4.7 mA/cm² above the band gap of 2.63 eV, of which a film 500 nm thick on a mirror, with no reflection at its front, absorbs 1.2 by direct transitions. With only the radiative loss of a perfect absorber with that gap, a film's efficiency would be 2.5%. That is as uncertain as the absorption near the edge.", "The shift exceeds the gap that it corrects, so the strength of the absorption near the edge is uncertain. Where that absorption is strong, the index is uncertain too, even at long wavelengths. In a magnet one shift for all transitions is crude, and those within an ion's own shell, which colour many such crystals, are missing.", "The order of its spins splits polarisations that the given structure makes alike, so the spread of the onsets is unsure, and the birefringence may owe something to that order.", "A weaker band lies below the main absorption, and the onset at 1 per μm may be either's.", "The remaining notes are on the crystal's structure and ground state.", "The crystal's relaxation began in space group P4/nmm with 14 atoms in the primitive cell, and didn't keep that symmetry.", "The lowest calculated mixture of competing phases rests on the fitted energy of V, with which that metal's compounds are usually off by 0.1 eV for each of its atoms, and seldom by over 0.3. Alloys and other metal-rich compounds of V are left out in r²SCAN+U, and one of them might lower the mixture."]}, "run_times": {"this_property": ["HSE06 single point with band energies (28 atoms, 16 k-points, bands at 5 k-points, spin-polarised): 64 s on 16 vCPUs (AMD EPYC).", "r²SCAN+U single point with independent-particle optics (28 atoms, 96 k-points, 48-point k-mesh for the optics, 268 bands, k·p interpolation between the k-points, spin-polarised): 5.7 min on 16 vCPUs (Intel Xeon).", "r²SCAN+U single point with independent-particle optics (28 atoms, 96 k-points, 1 k-point for the optics, 97 empty bands, spin-polarised): 3.4 min on 16 vCPUs (AMD EPYC).", "Together these used 2.7 vCPU-hours."]}}